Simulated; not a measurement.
{"formula": "BaAu2P4", "space_group": "Fddd", "property": "point defect", "of": {"defect": "Ba vacancy"}, "method": {"name": "HSE06 supercell at one k-point, with the atoms held where r²SCAN left them after a search in PBEsol, and corrected for its size", "program": "VASP 6.6.1, with our DFT code for the band gap and the permittivities, and pydefect 0.10.1 for the correction", "known_error": "This sort of defect wasn't checked systematically, but donors' levels deeper than 0.1 eV were 0.3 eV from measured ones on average, and anion vacancies' 0.5 eV."}, "notes": ["Charges from +2 to −2 were calculated, in a supercell of 56 atoms whose images lie 11.1 Å apart. There, at one mean-value k-point, away from Γ, VASP relaxed eight defect structures with PBEsol, and then, with r²SCAN, the best at each charge that the defect held. A relaxation stops, often at its first step in the second functional, once it is predicted to gain under 4 meV more in the first or 8 meV in the second, and that gain is counted. One that runs out of steps may have up to 50 meV left. The size correction (after Kumagai and Oba) uses a static permittivity of 14 to 24 by axis."], "caution": "Some of these results are doubtful; see the notes after them.", "values": {"host_band_gap_eV": 0.69, "stable_charges": null, "transition_levels": [{"charges": "0/-1", "above_valence_band_eV": null, "below_conduction_band_eV": null}, {"charges": "-1/-2", "above_valence_band_eV": null, "below_conduction_band_eV": null}]}, "structure": {"origin_choice": 2, "cell": {"a": 6.456, "b": 9.061, "c": 22.313}, "sites": [["Ba", "8a", 0.125, 0.125, 0.125], ["Au", "16g", 0.125, 0.125, 0.2892], ["P", "32h", 0.0638, 0.0116, 0.546]], "relaxed_in": "r²SCAN", "starting_structure": "a measured one from the Crystallography Open Database"}, "ground_state": {"method": "r²SCAN", "program": "our DFT code", "energy_above_hull_meV_per_atom": 0, "magnetic_order": "none"}, "notes_on_the_results": {"notes": ["VASP then ran HSE06 on one of the defect's structures and on the perfect cell, with the atoms held. Those are the states that were stable in r²SCAN or might become so, and the hybrid hasn't tested any other charge. The valence-band top is the perfect cell's highest level, moved by r²SCAN's step from its k-point to the true top, and the gap of 0.7 eV is HSE06's by our DFT code. These values leave out spin–orbit coupling, which widens the ground state's gap by 0.05 eV.", "As the Fermi level rises through the gap, the defect's charge seems to go from 0 to −1, then −2. (0/−1) isn't settled: at a charge of 0, a further hole may well be held like the one before it, but this method can't show by how much. (−1/−2) isn't settled: at a charge of −1, its hole might trap itself in so polar a crystal, and no distortion that would trap it was calculated. It isn't known whether the defect can turn positive.", "Counting from the valence-band top, the study from r²SCAN's energies, in the same gap, has (0/−1) not settled; (−1/−2) not settled. Not all of that study's levels are settled.", "At a charge of −2, its 6 nearest Au (at first 3.38 to 3.66 Å away) move about 0.1 Å inwards, and its 8 nearest P (at first 3.49 to 3.94 Å away) move by under 0.05 Å on average.", "The remaining notes are on the crystal's structure and ground state.", "In r²SCAN, a gap as narrow as this crystal's is often half the real one, or less."]}, "run_times": {"this_property": ["Our DFT code, r²SCAN single point (14 atoms, 32 k-points): 8 s on 4 vCPUs (AMD EPYC).", "Our DFT code, HSE06 single point with band energies (14 atoms, 63 k-points, bands at 5 k-points): 3.9 min on 16 vCPUs (AMD EPYC).", "Our DFT code, r²SCAN single point with band energies (14 atoms, 72 k-points, bands at 4 k-points): 14 s on 4 vCPUs (AMD EPYC).", "Our DFT code, r²SCAN DFPT Γ-point phonons, permittivity and Born charges with their ground state (14 atoms, 96 k-points, 280-point k-mesh for the density and further k-points of its own for the field's response): 2.0 min on 16 vCPUs (AMD EPYC).", "Our DFT code, r²SCAN DFPT Γ-point phonons with their ground state (14 atoms, 297 k-points): 1.8 min on 16 vCPUs (AMD EPYC).", "pydefect, finite-size charge corrections, 8 runs: 2 to 3 s each on 4 vCPUs, summing to 17 s.", "Its runs, timed or not, include those on the perfect crystal, and the semilocal search for the defect's structures."]}}